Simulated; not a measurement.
{"step": "Si• + H₂O → Si–OH + H", "site": "a dangling bond on Si, backed by two Si and one Ge", "place": "0.4 Å into the Si₀.₇₅Ge₀.₂₅ from interface 1, the upper (001) face of Si₀.₇₅Ge₀.₂₅ under SiO₂", "stack": "HfO₂/SiO₂ on Si₀.₇₅Ge₀.₂₅(001)", "series": ["a molecule that passivates one dangling bond and frees an H atom (at H104, a dangling bond on Si, backed by two Si and one Ge) in a stack of HfO₂/SiO₂ on Si₀.₇₅Ge₀.₂₅(001), by the molecule", "the step X• + H₂O → X–OH + H (X is the site's own atom), at the dangling bonds in a stack of HfO₂/SiO₂ on Si₀.₇₅Ge₀.₂₅(001)"], "model": "The clean cell has 289 atoms and is 10.9 × 10.9 Å in the plane. It repeats 16 Å of Si₀.₇₅Ge₀.₂₅, 6 Å of amorphous SiO₂, 10 Å of amorphous HfO₂ and 6 Å of amorphous SiO₂, with no vacuum. The cell is a periodic stack of 16 Å of Si₀.₇₅Ge₀.₂₅(001), at Si's r²SCAN lattice in the plane, and 10 Å of amorphous HfO₂, of about 9.5 g/cm³, with 6 Å of amorphous SiO₂ between them on each side. The alloy is ordered, and its outermost plane on each face is all Si. The channel's two faces have 24 Si–O and 4 Si–H bonds, and 2 Si–Si between their own atoms. The film has just enough oxygen to close every shell. The learned potentials NEP89 and PET-MAD melted the film and cooled it over about 160 ps, with restraints that kept the faces' chosen bonds, the layers and a small dipole, and kept it from crystallising. It was chosen from several such quenches for a clean gap and a weak field in the channel, in r²SCAN, as HfO₂/SiO₂ on Si(001), whose elements were then changed. r²SCAN made and undid 12 defects in it, to let it settle, and relaxed its atoms and its period. A real interface has many local structures, and this is only one model.", "method": "Plane-wave PAW DFT in our DFT code, with waves that fade out about a cutoff of 510 eV and end at 561, the one k-point (¼, ¼, ¼) and 0.01 eV of Gaussian smearing. A model of springs sketched routes for this step, with its possible partners and the sides from which they meet. A learned potential followed those, and proposed 4 routes. The meta-GGA r²SCAN took a single point at each one's top, and relaxed the ends of each, with all atoms free in a fixed lattice. It ran a climbing-image nudged elastic band of five inner images on 2 of them, and the one with about the lowest top is given, with a preference for the named bonds and for low ends. The screened hybrid HSE06 then relaxed that route's ends and band again. The values in the double range-separated hybrid HISS and the long-range corrected hybrid LC-ωPBE are single points on HSE06's structures. The values in r²SCAN+rVV10 and the GGA RPBE are single points on r²SCAN's structures. The periodic images of each stage's fitted dipole are removed by this study's own model of layered dielectrics. Every functional's start, top and end were solved with a search for lower electronic states. This is one step at one site of one model, and another mechanism can be lower. The energies have no vibrations, tunnelling or temperature.", "known_errors": "Against 10 measured activation energies of H₂'s reaction with dangling bonds and of the H's loss, with zero-point terms, HSE06 was 0.35 eV off on average (16% of their size). That missed our marks, but beat predicting no change between like cases. The others' mean misses were: HISS 0.36 eV (17%), r²SCAN 0.39 eV (18%). At the Si and Ge of a channel, its barriers counted from H₂ in the gas were on average 0.33 eV too low (21%), and its energies to free an H atom 0.48 eV too high (18%). Some of the measured barriers count from H₂ dissolved in the oxide, which could move that first error by 0.1 eV (6%) either way. Those are all in Si, SiGe, SiC or SiO₂, and no other material's, passivant's or step's energy was checked. In 162 cases drawn at random, a wider search from another seed found a top over 0.1 eV lower in r²SCAN for 11, by up to 1.05 eV (65% of its barrier). In 124 cases, VASP's r²SCAN barrier on the same structures differed by 0.01 eV on average (0.9%). A site alone was relaxed once from the clean stack's structure, with no search for lower forms. ", "notes": ["In HSE06 and r²SCAN the H that is given off ends bonded to Hf140, and not as a free atom.", "In r²SCAN the program warned that an end may lie above its minimum, which would make the barrier from it too low.", "The two paths differ in whether Hf140–O286 and Hf239–O286 change, so some of the functionals' spread may come from that.", "HSE06's start relaxed to another structure than r²SCAN's, with an atom over 0.7 Å away, so their reaction energies and the barriers from there can't be compared.", "In HSE06, HISS, r²SCAN, r²SCAN+rVV10 and RPBE the end has a hole in the stack's own bands, or on atoms further from the site. Its energy then may depend on this thin cell, so no barrier or reaction energy uses it.", "In LC-ωPBE the end has spin or a change of bonds elsewhere in the stack. Its energy then depends on this thin cell, so no barrier or reaction energy uses it."], "conventions": "The reaction energy is the end's less the start's. Each is this route's own local minimum, with the reactants or the products side by side, and their lowest form can lie well under it. Atoms keep their numbers in the clean stack, but for added ones and the site's own H, which follow those, and z runs across the layers. Each near atom is given in one periodic image, so a bond may cross the cell's edge. An IAO charge is an atom's charge in our DFT code's intrinsic atomic orbitals.", "bonds_in_HSE06": {"broken": ["Hf140–O286", "O290–H292"], "formed": ["Si93–O290", "Hf140–H292", "Hf239–O286"]}, "barrier_eV": {"HSE06": 1.07, "HISS": 1.14, "LC-ωPBE": 1.14, "r²SCAN": 0.91, "r²SCAN+rVV10": 0.89, "RPBE": 0.9}, "eV over the neutral dangling bond alone and H₂O in the gas": {"start": {"HSE06": -0.09, "HISS": -0.1, "LC-ωPBE": -0.02, "r²SCAN": -0.2, "r²SCAN+rVV10": -0.39, "RPBE": 0.22}, "top": {"HSE06": 0.98, "HISS": 1.04, "LC-ωPBE": 1.12, "r²SCAN": 0.71, "r²SCAN+rVV10": 0.5, "RPBE": 1.12}}, "agreement_of_the_functionals": "The hybrids' path and the others' join different structures, so their values can't be compared.", "paths": {"HSE06": {"distance_along_it_angstrom": [0.0, 1.35, 2.79, 3.77, 5.05, 7.0, 8.08], "uncorrected_energy_eV": [0.0, 0.1, 0.08, 0.13, 1.07, -0.54, -0.69], "lengths_angstrom": {"Si93–O290": [2.77, 2.69, 2.62, 2.53, 1.75, 1.62, 1.63], "Hf140–O286": [2.02, 2.02, 2.02, 2.02, 2.05, 2.29, 2.83], "Hf140–H292": [3.46, 3.51, 4.05, 3.75, 3.3, 1.85, 1.83], "Hf239–O286": [2.86, 2.84, 2.84, 2.84, 2.88, 2.52, 2.19], "O290–H292": [0.96, 0.96, 0.96, 0.96, 1.35, 3.55, 3.91]}}, "r²SCAN": {"distance_along_it_angstrom": [0.0, 1.72, 3.54, 5.33, 7.55, 8.69, 9.66], "uncorrected_energy_eV": [0.0, -0.01, 0.04, 0.91, -0.98, -0.88, -1.0], "lengths_angstrom": {"Si93–O290": [2.57, 2.8, 2.63, 1.75, 1.64, 1.64, 1.64], "Hf140–H292": [4.09, 3.41, 4.04, 3.3, 1.83, 1.82, 1.83], "O290–H292": [0.97, 0.97, 0.96, 1.36, 3.91, 3.88, 3.93]}}}, "hydrogen's_vibrations_in_r²SCAN": {"moving_atoms_with_all_others_held": ["H292"], "harmonic_modes_per_cm": {"start": [286, 1113, 3659], "top": ["1110i", 432, 769], "end": [548, 698, 1713]}, "zero_point_energy_to_add_eV": {"barrier": {"H": -0.239, "D": -0.169}, "reverse_barrier": {"H": -0.109, "D": -0.077}, "reaction_energy": {"H": -0.13, "D": -0.092}}}, "rates": {"about": "Estimates as (kT/h) exp(−barrier/kT), with any zero-point term above, and with no entropy or tunnelling. They are for atoms that already lie as at that end, so the supply of a reactant isn't in them. A barrier under 0.15 eV has none, nor has a path with no top between its ends, or an end that is held or that lies over a dip. The isotope ratio is from the harmonic partition functions of the modes above. An error of 0.1 eV is a factor of 18 at 125 °C, and of 6 at 400 °C.", "forward at 125 °C": {"log10_per_second": {"HSE06": 2.4, "HISS": 1.5, "LC-ωPBE": 1.5, "r²SCAN": 4.4, "r²SCAN+rVV10": 4.7, "RPBE": 4.6}, "rate_over_that_with_D_for_every_moving_H": 7.7}, "forward at 400 °C": {"log10_per_second": {"HSE06": 6.9, "HISS": 6.4, "LC-ωPBE": 6.4, "r²SCAN": 8.1, "r²SCAN+rVV10": 8.3, "RPBE": 8.2}, "rate_over_that_with_D_for_every_moving_H": 3.3}}, "electrons_in_HSE06": {"gap of Si₀.₇₅Ge₀.₂₅, eV": 0.91, "start": {"iao_charges": {"O290": -0.77, "H291": 0.39, "H292": 0.39, "Si93": 0.03}, "hirshfeld_spins": {"Si93": 0.51}, "localised orbitals over the valence edge of Si₀.₇₅Ge₀.₂₅": [{"eV": 0.06, "spin": "up", "filling": 1.0, "largest_shares": {"Si93": 0.36, "O290": 0.06}}, {"eV": 1.31, "spin": "down", "filling": 0.0, "largest_shares": {"Si93": 0.24, "Si92": 0.05, "Si82": 0.04}}]}, "top": {"iao_charges": {"O290": -0.72, "H291": 0.42, "H292": 0.06, "Si93": 0.45}, "hirshfeld_spins": {"H292": 0.42, "Hf140": 0.18, "O290": 0.13, "Si93": 0.07}, "localised orbitals over the valence edge of Si₀.₇₅Ge₀.₂₅": [{"eV": -0.03, "spin": "up", "filling": 1.0, "largest_shares": {"H292": 0.5, "O290": 0.12, "Hf140": 0.09}}]}, "end": {"iao_charges": {"O290": -0.82, "H291": 0.43, "H292": -0.3, "Si93": 0.61}, "hirshfeld_spins": {"Ge73": 0.02, "Si70": 0.02, "Ge74": 0.02, "Si65": 0.02}}}, "ends_in_HSE06": {"start": [{"atom": "O290", "bonds_angstrom": {"H291": 0.961, "H292": 0.964}, "bond_angles_degrees": [105.7]}, {"atom": "H291", "bonds_angstrom": {"O290": 0.961}}, {"atom": "H292", "bonds_angstrom": {"O290": 0.964}}, {"atom": "Si93", "bonds_angstrom": {"Si82": 2.34, "Ge87": 2.397, "Si92": 2.407}, "bond_angles_degrees": [106.5, 109.1, 112.5]}], "end": [{"atom": "O290", "bonds_angstrom": {"H291": 0.962, "Si93": 1.634}, "bond_angles_degrees": [123.5]}, {"atom": "H291", "bonds_angstrom": {"O290": 0.962}}, {"atom": "H292", "bonds_angstrom": {"Hf140": 1.83}}, {"atom": "Si93", "bonds_angstrom": {"O290": 1.634, "Si82": 2.373, "Ge87": 2.429, "Si92": 2.456}, "bond_angles_degrees": [104.6, 106.4, 107.7, 109.2, 111.8, 116.3]}]}, "near_atoms_in_HSE06_angstrom": {"start": {"H292": [0.56, 1.16, 0.35], "O290": [-0.27, 1.24, -0.14], "H291": [-0.56, 2.15, -0.01], "O201": [1.63, 0.58, 1.93], "Si93": [-0.05, 0.89, -2.88], "O103": [-2.62, -0.82, -1.39], "O214": [-3.2, 0.77, 0.65], "Hf140": [0.92, -0.71, 3.25], "Si92": [-1.84, -0.72, -2.86], "O289": [2.4, 2.87, 0.92], "Si138": [2.5, 1.94, 2.22], "Si254": [-3.02, 2.15, 1.48], "O241": [-2.15, 1.97, 2.82], "O120": [-2.37, 3.28, 0.53], "O173": [-0.92, -1.27, 3.84], "O169": [0.86, -3.93, 1.25], "O106": [0.06, -4.12, -1.34], "Ge87": [1.96, 0.02, -3.86], "O286": [0.35, 0.75, 4.53], "O242": [3.95, -1.75, 1.59], "O139": [1.29, -2.84, 3.46], "Si160": [0.23, -4.86, 0.08], "O252": [2.76, -0.94, 4.0], "Si82": [-0.8, 2.71, -4.14], "O105": [3.07, 3.6, -1.55], "Si251": [2.78, 4.1, -0.04], "O220": [1.38, 4.91, -0.11], "Si282": [1.3, -4.31, 2.76], "O101": [-2.03, 4.67, -1.63], "Si119": [-2.49, 4.76, -0.09], "O236": [-1.26, -5.29, 0.58], "Ge79": [0.59, -1.31, -5.45], "Hf239": [-1.96, 2.43, 4.73], "Ge74": [-2.14, 1.5, -5.7]}, "top, those over 0.1 Å from the start": {"H292": [0.0, 0.0, 0.0], "O290": [0.19, 0.91, -0.98], "H291": [0.88, 1.5, -0.63], "Si93": [-0.01, 0.8, -2.72], "Hf140": [0.85, -0.69, 3.12], "Si82": [-0.75, 2.68, -4.02], "O220": [1.4, 4.95, -0.2]}, "end, those over 0.1 Å from the start": {"H292": [0.35, -1.53, 1.23], "O290": [0.21, 1.5, -1.24], "H291": [0.49, 0.96, -0.5], "O201": [1.48, 0.73, 1.97], "Si93": [0.0, 0.91, -2.75], "Hf140": [0.8, -0.9, 2.88], "O289": [2.33, 3.01, 0.98], "Si138": [2.39, 2.02, 2.27], "O173": [-0.88, -1.17, 3.95], "O169": [0.98, -4.17, 1.24], "O286": [-0.08, 1.16, 4.62], "O139": [1.22, -2.95, 3.44], "O252": [2.64, -1.0, 3.82], "O105": [3.18, 3.49, -1.54], "O220": [1.38, 4.88, -0.42], "Si282": [1.29, -4.44, 2.8]}}, "other_routes_in_r²SCAN": ["Its top lies 0.03 eV over the given one's, and in it Si93–O290 doesn't change as named."], "run_times": ["r²SCAN relaxation in our DFT code (289 atoms): 197 s on 16 vCPUs (AMD EPYC).", "r²SCAN single point with a search for lower states in our DFT code, 2 runs (288 to 289 atoms): 242 to 292 s each on 32 vCPUs (AMD EPYC).", "sketches of the reaction's routes from a model of springs: 4 s on 2 vCPUs (AMD EPYC).", "searches for saddles and their ends with a learned potential, and not DFT (291 atoms): 293 s on one shared H100.", "r²SCAN single point in our DFT code, 4 runs (291 atoms): 102 to 273 s each on 32 vCPUs (AMD EPYC, Intel Xeon).", "r²SCAN relaxation of a reaction's end in our DFT code, 7 runs (288 to 291 atoms): 246 to 1,115 s each on 32 vCPUs (AMD EPYC, Intel Xeon).", "r²SCAN relaxation of a reaction's end in our DFT code, 2 runs (291 atoms): 23 to 53 s each on one H100.", "r²SCAN elastic band in our DFT code, 2 runs (291 atoms): 201 to 431 s each on one H100.", "r²SCAN single point with a search for lower states in our DFT code, 3 runs (291 atoms): 20 to 34 s each on one H100.", "HSE06 relaxation in our DFT code (289 atoms): 642 s on 32 vCPUs (AMD EPYC).", "HSE06 single point with a search for lower states in our DFT code, 2 runs (288 to 289 atoms): 65 to 87 s each on one H200.", "HSE06 relaxation of a reaction's end in our DFT code, 2 runs (291 atoms): 64 to 76 s each on one H100.", "HSE06 elastic band in our DFT code (291 atoms): 876 s on one H100.", "HSE06 single point with a search for lower states in our DFT code, 3 runs (291 atoms): 73 to 93 s each on one H100.", "HSE06 relaxation of a reaction's end in our DFT code (288 atoms): 34 s on one H200.", "HISS single point with a search for lower states in our DFT code, 4 runs (289 to 291 atoms): 86 to 140 s each on one H100.", "HISS single point with a search for lower states in our DFT code (288 atoms): 100 s on one H200.", "RPBE single point with a search for lower states in our DFT code, 3 runs (291 atoms): 17 to 23 s each on one H100.", "RPBE single point with a search for lower states in our DFT code, 2 runs (288 to 289 atoms): 91 to 198 s each on 32 vCPUs (AMD EPYC).", "r²SCAN+rVV10 single point with a search for lower states in our DFT code, 3 runs (291 atoms): 21 to 28 s each on one H100.", "r²SCAN+rVV10 single point with a search for lower states in our DFT code, 2 runs (288 to 289 atoms): 119 to 269 s each on 32 vCPUs (AMD EPYC).", "LC-ωPBE single point with a search for lower states in our DFT code, 3 runs (291 atoms): 167 to 560 s each on one H100.", "LC-ωPBE single point with a search for lower states in our DFT code, 2 runs (288 to 289 atoms): 144 to 150 s each on one H200.", "r²SCAN displacements of hydrogen in our DFT code, 3 runs (291 atoms): 651 to 1,336 s each on 32 vCPUs (AMD EPYC 9755, Intel Xeon)."]}